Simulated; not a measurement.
{"fragment": "AlH3I", "formula": "AlH3I", "face": "Al₃Ta(110)", "about": "Part of a network of reactions for the thermal atomic layer deposition of Al3Ta on itself. The slab was cut from the crystal at rev-vdW-DF2's lattice (a = 3.846, c = 8.550 Å), and is 8.1 Å thick, with its lowest 57% of atoms held and Al outermost. In rev-vdW-DF2 it had the lowest surface energy of 23 endings of 9 low-index faces that aren't polar, each in its smallest cell, at chemical potentials midway between those of the film's equilibria with its two neighbouring solids. In rev-vdW-DF2's tests of this slab with Cl, CO and an adatom, a finer k-mesh than the energies' moved an energy of adsorption by up to 0.01 eV (0.7%), a wider cell (where the site was the same) by 0.01 eV (0.6%), and more held layers by 0.04 eV (2.3%), where the percentages are of those energies' mean size.", "method": "Plane-wave PAW DFT. rev-vdW-DF2 made the structures and vibrations, from starts that learned potentials proposed, and r²SCAN+rVV10, optB88-vdW and RPBE are single points on those structures. optB88-vdW is close kin to rev-vdW-DF2, so their agreement shows little, and RPBE has no dispersion, so it binds large fragments too weakly. A star marks what is adsorbed. Each fragment is alone in its cell on a clean face, where a film that grows is crowded and rough. Energies are electronic, with no zero-point energy unless they say so. The slab is Al66Ta18, with its lowest 48 atoms held, in a cell of 1.40 nm² by 25 Å, with a dipole correction. Its k-mesh is 2×2 shifted for structures and 3×3 for energies, which are extrapolated from a Gaussian smearing of 0.2 eV. Each energy had a search for lower electronic states. rev-vdW-DF2's also tested for a magnet, and the other methods have spin only where it found one. Free molecules and solids were relaxed in rev-vdW-DF2 too, in cells and meshes of their own, and each method has one cutoff for them and the slab. Atoms count as bonded within 1.22 times the sum of their covalent radii plus 0.1 Å, and hollows of different stacking aren't told apart. Wavenumbers are with the slab held still, so by the reduced mass the stretch of a bond to one of its atoms is too low, by up to about half where that atom is much the lighter.", "search": "The learned potential PET-MAD relaxed 40 starts, which were made by docking it at random sites. It then tried 16 changes to the lowest. Another learned potential relaxed 96 more starts. DFT relaxed 4 of the proposed structures.", "known_errors": ["Against 9 binding energies of H, O and small molecules on Ru, Rh and Ir, derived from measurements, the mean absolute error was 0.33 eV (29% of the mean size) in rev-vdW-DF2, 0.49 (43%) in r²SCAN+rVV10, 0.33 (29%) in optB88-vdW and 0.29 (25%) in RPBE. In rev-vdW-DF2, all of them were too strong. RPBE's error is mostly that of NH₃ and two alkanes, which it binds too weakly or not at all. In rev-vdW-DF2, 7 differences between them of over 0.2 eV (0.61 on average) were 25% off, and 100% had the right sign. So rev-vdW-DF2 missed our pass mark (0.2 eV and 25%, with differences under 50% off and 85% right in sign). Trends between faces are barely tested. No measured case had a halogen, a precursor or a large ligand, or was on Mo or a compound.", "In all 26 whole reactions that were checked against tabulated enthalpies (of metal halides, carbonyls and RuO₄), all four methods put the way from the gaseous precursor to the film too far uphill, by a mean 1.6 to 1.9 eV a molecule (47% to 57% of the mean size). Their spread doesn't show this error, and how it's shared among the steps is unknown.", "A random 75 early fragments were searched again, about three times as hard and from another seed. In rev-vdW-DF2 that found a state over 0.1 eV lower (3% of a mean formation energy) in 6 of them, by at most 0.8 eV. The larger ones among them had had about 50 to 65 starts on PET-MAD, where later ones have 112."], "first_starts_that_became_something_else_on_PET-MAD": {"AlH2I* + H*": 6, "AlH3* + I*": 3, "AlH2* + H* + I*": 1, "AlHI* + 2 H*": 1}, "formation_energy_eV": {"reaction": "Al(solid) + HI(g) + H2(g) → AlH3I*", "rev-vdW-DF2": -2.43, "r²SCAN+rVV10": -2.62, "optB88-vdW": -2.56, "RPBE": -1.78, "range": "0.84 eV, 36% of their mean size (0.19 eV without RPBE)", "signs": "agree"}, "in_rev-vdW-DF2": {"bonded": "Al to 4 Al and 1 Ta; H to 1 Al (×3); I to 1 Al", "bonds_to_the_slab_Å": {"Al1–Al(s)": [2.68, 2.76, 2.79, 3.0], "Al1–Ta(s)": [2.72], "H2–Al(s)": [1.84], "H3–Al(s)": [1.73], "H4–Al(s)": [1.77], "I5–Al(s)": [2.88]}, "own_bonds_Å": {"Al1–H2": 1.75, "Al1–H3": 1.89, "Al1–H4": 1.85, "Al1–I5": 2.72}, "bader_charge_e": -1.45, "bader_charges_e": {"Al1": 1.68, "H2": -0.81, "H3": -0.81, "H4": -0.81, "I5": -0.7}, "work_function_eV": {"clean": 4.01, "with_it": 4.36}, "d_band_centre_of_the_bonded_atoms_when_clean_eV": 0.47, "largest_move_of_a_slab_atom_Å": 0.18, "wavenumbers_cm-1": "37 45 91 210 239 297 521 614 707 814 909 1016 1216 1269 1343", "poses_and_their_eV_above_it_on_the_structures_mesh": [["Al to 4 Al and 1 Ta; H to 1 Al (×3); I to 1 Al", 0.0], ["Al to 2 Al and 1 Ta; H to 1 Al (×2); H to 1 Al and 1 Ta", 0.4], ["Al to 3 Al and 1 Ta; H to 1 Ta; H to 1 Al; I to 1 Al", 0.47]], "structure_Å": "Al1 0.00 0.00 1.37; H2 -1.17 1.24 1.77; H3 1.19 1.43 1.74; H4 -1.20 -1.36 1.73; I5 1.69 -1.55 2.84; Ta(s) 0.13 -0.14 -1.34; Al(s) 1.51 -2.24 0.06; Al(s) -1.30 1.96 0.08; Al(s) -1.27 -2.16 0.14; Al(s) 1.50 1.96 0.13"}, "run_times": ["a search for a fragment's poses with the learned potential PET-MAD (89 atoms): 177 s on 16 vCPUs (AMD EPYC).", "relaxations with a learned potential, and not DFT (89 atoms): 20 s on one shared H100.", "rev-vdW-DF2 relaxation of a slab, 5 runs (84 to 89 atoms): 35 to 153 s each on 16 vCPUs (AMD EPYC, Intel Xeon).", "rev-vdW-DF2 single point on a slab, with a search for lower electronic states, 3 runs (84 to 89 atoms): 18 to 240 s each on 16 vCPUs (AMD EPYC).", "r²SCAN+rVV10 single point on a slab, with a search for lower electronic states, 2 runs (84 to 89 atoms): 126 to 435 s each on 16 vCPUs (AMD EPYC, Intel Xeon).", "optB88-vdW single point on a slab, with a search for lower electronic states, 2 runs (84 to 89 atoms): 29 to 172 s each on 16 vCPUs (AMD EPYC, Intel Xeon).", "RPBE single point on a slab, with a search for lower electronic states, 2 runs (84 to 89 atoms): 28 to 85 s each on 16 vCPUs (AMD EPYC, Intel Xeon).", "rev-vdW-DF2 force constants of an adsorbate by finite differences in the DFT code (89 atoms): 1,266 s on 16 vCPUs (Intel Xeon)."]}